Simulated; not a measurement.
{"formula": "Rb4Ge(P2S6)2", "space_group": "C2/c", "property": "electric field gradients and quadrupole couplings", "method": {"name": "r²SCAN+rVV10", "program": "dft", "known_error": "In our tests on 74 crystals, 83 quadrupole couplings of various elements lay typically 10% from the measured ones, and within 25% four times in five, though small ones can be far off."}, "notes": ["The gradients are for atoms at rest. Vzz is the tensor's principal value of largest size. A coupling is the size of eQVzz/h, for the isotope's tabulated quadrupole moment Q (Stone, IAEA, INDC(NDS)-0833, 2021). A site's number counts its element's sites in the structure's order.", "The remaining notes are on the crystal's structure and ground state.", "The gap in r²SCAN+rVV10 is typically 20 to 30% too narrow, by our tests."], "caution": "Some of these results are doubtful; see the notes after them.", "values": {"sites": {"Rb1": {"Vzz_1e21_V_per_m2": -1.26, "asymmetry": 0.87, "Vzz_axis": "at 81° to its shortest bond (to S)", "isotope": "87Rb", "quadrupole_coupling_size_MHz": 4.06, "highest_NQR_line_MHz": 2.27}, "Rb2": {"Vzz_1e21_V_per_m2": -1.29, "asymmetry": 0.38, "Vzz_axis": "at 51° to its shortest bond (to S)", "isotope": "87Rb", "quadrupole_coupling_size_MHz": 4.16, "highest_NQR_line_MHz": 2.13}, "Ge": {"Vzz_1e21_V_per_m2": -3.53, "asymmetry": 0.53, "isotope": "73Ge", "quadrupole_coupling_size_MHz": 16.7, "highest_NQR_line_MHz": 2.72}, "P1": {"Vzz_1e21_V_per_m2": 5.48, "asymmetry": 0.44}, "P2": {"Vzz_1e21_V_per_m2": 6.52, "asymmetry": 0.29}, "S1": {"Vzz_1e21_V_per_m2": 18.7, "asymmetry": 0.19, "isotope": "33S", "quadrupole_coupling_size_MHz": 31.3, "highest_NQR_line_MHz": 15.8}, "S2": {"Vzz_1e21_V_per_m2": -18.8, "asymmetry": 0.44, "isotope": "33S", "quadrupole_coupling_size_MHz": 31.5, "highest_NQR_line_MHz": 16.3}, "S3": {"Vzz_1e21_V_per_m2": 18.4, "asymmetry": 0.17, "isotope": "33S", "quadrupole_coupling_size_MHz": 30.9, "highest_NQR_line_MHz": 15.5}, "S4": {"Vzz_1e21_V_per_m2": -17.5, "asymmetry": 0.54, "isotope": "33S", "quadrupole_coupling_size_MHz": 29.4, "highest_NQR_line_MHz": 15.4}, "S5": {"Vzz_1e21_V_per_m2": 18.6, "asymmetry": 0.19, "isotope": "33S", "quadrupole_coupling_size_MHz": 31.2, "highest_NQR_line_MHz": 15.7}, "S6": {"Vzz_1e21_V_per_m2": 18.8, "asymmetry": 0.24, "isotope": "33S", "quadrupole_coupling_size_MHz": 31.5, "highest_NQR_line_MHz": 15.9}}}, "structure": {"cell": {"a": 12.175, "b": 7.989, "c": 23.532, "beta": 100.16}, "sites": [["Rb", "8f", 0.0913, 0.0756, 0.1874], ["Rb", "8f", 0.1873, 0.4783, 0.5479], ["Ge", "4e", 0, 0.5268, 0.25], ["P", "8f", 0.0913, 0.2959, 0.8726], ["P", "8f", 0.1483, 0.4357, 0.3843], ["S", "8f", 0.0442, 0.2997, 0.4204], ["S", "8f", 0.0693, 0.3414, 0.6809], ["S", "8f", 0.0705, 0.2141, 0.9484], ["S", "8f", 0.1425, 0.3686, 0.2936], ["S", "8f", 0.1843, 0.1656, 0.8267], ["S", "8f", 0.1938, 0.0624, 0.5779]], "relaxed_in": "r²SCAN+rVV10", "starting_structure": "a measured one from the Crystallography Open Database"}, "ground_state": {"method": "r²SCAN+rVV10", "program": "dft", "energy_above_hull_meV_per_atom": 0, "magnetic_order": "none"}, "notes_on_the_results": {"notes": ["Where the asymmetry is near 1, Vzz's sign and axis say little."]}, "run_times": {"this_property": ["r²SCAN+rVV10 single point with electric field gradients (42 atoms, 36 k-points): 34 s on 16 vCPUs (AMD EPYC)."]}}